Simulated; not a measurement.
{"material": "amorphous Mg₀.₅Sr₀.₅O₀.₆₁N₀.₂₆ on GaN", "family": "amorphous insulators on GaN and silicon carbide", "design": {"channel": "GaN", "host": "Mg", "guest": "Sr", "share": 0.5, "nitrogen": 0.3}, "what": "one periodic stack of amorphous Mg₀.₅Sr₀.₅O₀.₆₁N₀.₂₆ and GaN(0001), with two interfaces", "formula": "Ga120Mg34Sr34H18N140O47", "method": "Quenched from the melt with the learned potential PET-MAD, and partly relaxed in r²SCAN with the channel's inner planes held. The barriers use this stack's line-up, HSE06 edges for the channel, and dielectric-dependent PBE0 edges for the vibrating glass. The channel is two mirrored halves, whose backs are capped with hydrogen and face each other across a gap.", "check_against_measurements": {"summary": "Barriers for holes were compared with 18 photoemission values from three groups, mostly of simple oxides on GaN. A change of insulator within one group's values was 0.63 eV off, against 1.03 eV for predicting no change, but among the metal oxides alone it was hardly better than predicting no change. Barriers for electrons failed the same check (1.6 eV off, no better than no change), and oxynitrides, the interface's own dipole and the other properties are unchecked.", "properties": {"barrier for holes": {"bar": "missed, with an error in a change of 0.63 eV, where 0.5 was allowed and predicting no change gives 1.03", "least_change_taken_as_resolved": "0.65 eV"}}, "failed": {"barrier for electrons": "an error in a change of 1.63 eV, against a bar of 0.50 and 1.60 for predicting no change"}}, "caveats": ["By our own rule, a cell is partly crystallised if its cations' strongest Bragg peak is over half a perfect crystal's. Glassy ones have 0.15 to 0.4 of it, and some lie between.", "The hybrid's gaps of these glasses can miss those of real films by about 2 eV either way. Silica's is 9.9 eV against a measured 8.9 (Afanas'ev and Stesmans, 2000), and MgO's barriers on GaN are 2.3 eV for holes and 0.1 for electrons, against a measured 1.2 and 2.8 (Supardan and colleagues, 2019)."], "why_null": "On GaN, this method put the conduction edge about 3 eV too low for MgO, and 1.5 eV too high for an oxide of Al and Ti, so it gives no barrier for electrons for insulators like those.", "caution": "Some of these results are doubtful; see the notes after them.", "against_photoemission": "This very pair wasn't compared. In the check's MgO on GaN, the insulator's conduction edge over the channel's valence edge is 2.91 eV below one group's measured value, and the barrier for holes is 1.12 eV above one group's measured value. Nitrogen moves the valence edge, and this design may miss by another amount.", "quench_ps": 13.8, "partly_crystallised": false, "strongest_bragg_peak_of_the_cations": 0.178, "barriers_ev": {"electrons": null, "holes": -1.183}, "r2scan_gap_at_one_k_point_ev": 0.767, "largest_force_left_ev_angstrom": 0.112, "structure_from_learned_potential": {"lattice_angstrom": [[9.567, 5.524, 0.0], [-9.567, 5.524, 0.0], [0.0, 0.0, 53.143]], "sites_fractional": [["Ga", 0.9909, 0.5087, 0.5327], ["Ga", 0.1686, 0.838, 0.5295], ["Ga", 0.9967, 0.9943, 0.5282], ["Ga", 0.1658, 0.3258, 0.5333], ["Ga", 0.3206, 0.6585, 0.5317], ["Ga", 0.3563, 0.1737, 0.5274], ["Ga", 0.4952, 0.503, 0.5203], ["Ga", 0.6579, 0.8418, 0.5324], ["Ga", 0.495, 0.9977, 0.5209], ["Ga", 0.6428, 0.3165, 0.5289], ["Ga", 0.8298, 0.6633, 0.5222], ["Ga", 0.8367, 0.1696, 0.5282], ["N", 0.1593, 0.6669, 0.517], ["N", 0.3302, 0.9994, 0.514], ["N", 0.1729, 0.1617, 0.518], ["N", 0.3248, 0.4952, 0.5164], ["N", 0.4899, 0.8261, 0.516], ["N", 0.5003, 0.3423, 0.5121], ["N", 0.6652, 0.6738, 0.5175], ["N", 0.8298, 0.9989, 0.5164], ["N", 0.6672, 0.1646, 0.5153], ["N", 0.8173, 0.4887, 0.5169], ["N", 0.9981, 0.8289, 0.5156], ["N", 0.0028, 0.3402, 0.5181], ["Ga", 0.1654, 0.6663, 0.4805], ["Ga", 0.3309, 0.9995, 0.4777], ["Ga", 0.168, 0.1674, 0.4805], ["Ga", 0.3282, 0.4988, 0.4791], ["Ga", 0.4984, 0.8298, 0.4791], ["Ga", 0.5001, 0.3328, 0.4767], ["Ga", 0.6672, 0.6695, 0.4782], ["Ga", 0.8328, 0.0002, 0.4798], ["Ga", 0.6691, 0.1679, 0.4783], ["Ga", 0.8326, 0.4964, 0.4793], ["Ga", 0.0023, 0.8351, 0.4785], ["Ga", 0.0016, 0.3355, 0.4809], ["N", 0.0, 0.5, 0.4671], ["N", 0.1667, 0.8333, 0.4671], ["N", 0.0, 0.0, 0.4671], ["N", 0.1667, 0.3333, 0.4671], ["N", 0.3333, 0.6667, 0.4671], ["N", 0.3333, 0.1667, 0.4671], ["N", 0.5, 0.5, 0.4671], ["N", 0.6667, 0.8333, 0.4671], ["N", 0.5, 0.0, 0.4671], ["N", 0.6667, 0.3333, 0.4671], ["N", 0.8333, 0.6667, 0.4671], ["N", 0.8333, 0.1667, 0.4671], ["Ga", 0.0, 0.5, 0.4302], ["Ga", 0.1667, 0.8333, 0.4302], ["Ga", 0.0, 0.0, 0.4302], ["Ga", 0.1667, 0.3333, 0.4302], ["Ga", 0.3333, 0.6667, 0.4302], ["Ga", 0.3333, 0.1667, 0.4302], ["Ga", 0.5, 0.5, 0.4302], ["Ga", 0.6667, 0.8333, 0.4302], ["Ga", 0.5, 0.0, 0.4302], ["Ga", 0.6667, 0.3333, 0.4302], ["Ga", 0.8333, 0.6667, 0.4302], ["Ga", 0.8333, 0.1667, 0.4302], ["N", 0.1667, 0.6667, 0.4182], ["N", 0.3333, 1.0, 0.4182], ["N", 0.1667, 0.1667, 0.4182], ["N", 0.3333, 0.5, 0.4182], ["N", 0.5, 0.8333, 0.4182], ["N", 0.5, 0.3333, 0.4182], ["N", 0.6667, 0.6667, 0.4182], ["N", 0.8333, 1.0, 0.4182], ["N", 0.6667, 0.1667, 0.4182], ["N", 0.8333, 0.5, 0.4182], ["N", 0.0, 0.8333, 0.4182], ["N", 1.0, 0.3333, 0.4182], ["Ga", 0.1667, 0.6667, 0.3814], ["Ga", 0.3333, 1.0, 0.3814], ["Ga", 0.1667, 0.1667, 0.3814], ["Ga", 0.3333, 0.5, 0.3814], ["Ga", 0.5, 0.8333, 0.3814], ["Ga", 0.5, 0.3333, 0.3814], ["Ga", 0.6667, 0.6667, 0.3814], ["Ga", 0.8333, 1.0, 0.3814], ["Ga", 0.6667, 0.1667, 0.3814], ["Ga", 0.8333, 0.5, 0.3814], ["Ga", 0.0, 0.8333, 0.3814], ["Ga", 1.0, 0.3333, 0.3814], ["N", 0.0, 0.5, 0.3693], ["N", 0.1667, 0.8333, 0.3693], ["N", 0.0, 0.0, 0.3693], ["N", 0.1667, 0.3333, 0.3693], ["N", 0.3333, 0.6667, 0.3693], ["N", 0.3333, 0.1667, 0.3693], ["N", 0.5, 0.5, 0.3693], ["N", 0.6667, 0.8333, 0.3693], ["N", 0.5, 0.0, 0.3693], ["N", 0.6667, 0.3333, 0.3693], ["N", 0.8333, 0.6667, 0.3693], ["N", 0.8333, 0.1667, 0.3693], ["Ga", 0.0, 0.5, 0.3325], ["Ga", 0.1667, 0.8333, 0.3325], ["Ga", 0.0, 0.0, 0.3325], ["Ga", 0.1667, 0.3333, 0.3325], ["Ga", 0.3333, 0.6667, 0.3325], ["Ga", 0.3333, 0.1667, 0.3325], ["Ga", 0.5, 0.5, 0.3325], ["Ga", 0.6667, 0.8333, 0.3325], ["Ga", 0.5, 0.0, 0.3325], ["Ga", 0.6667, 0.3333, 0.3325], ["Ga", 0.8333, 0.6667, 0.3325], ["Ga", 0.8333, 0.1667, 0.3325], ["N", 0.1667, 0.6667, 0.3204], ["N", 0.3333, 1.0, 0.3204], ["N", 0.1667, 0.1667, 0.3204], ["N", 0.3333, 0.5, 0.3204], ["N", 0.5, 0.8333, 0.3204], ["N", 0.5, 0.3333, 0.3204], ["N", 0.6667, 0.6667, 0.3204], ["N", 0.8333, 1.0, 0.3204], ["N", 0.6667, 0.1667, 0.3204], ["N", 0.8333, 0.5, 0.3204], ["N", 0.0, 0.8333, 0.3204], ["N", 1.0, 0.3333, 0.3204], ["H", 0.3333, 1.0, 0.3012], ["H", 0.1667, 0.1667, 0.3012], ["H", 0.3333, 0.5, 0.3012], ["H", 0.5, 0.8333, 0.3012], ["H", 0.6667, 0.6667, 0.3012], ["H", 0.6667, 0.1667, 0.3012], ["H", 0.8333, 0.5, 0.3012], ["H", 0.0, 0.8333, 0.3012], ["H", 1.0, 0.3333, 0.3012], ["Ga", 0.9974, 0.4932, 0.9946], ["Ga", 0.1713, 0.8256, 0.9981], ["Ga", 0.0068, 0.0044, 0.0002], ["Ga", 0.1699, 0.3374, 0.0063], ["Ga", 0.3497, 0.6754, 0.9996], ["Ga", 0.3342, 0.1718, 0.0006], ["Ga", 0.5221, 0.4963, 0.0011], ["Ga", 0.6805, 0.8572, 0.9993], ["Ga", 0.5142, 0.0214, 0.997], ["Ga", 0.6699, 0.3468, 0.0032], ["Ga", 0.84, 0.6783, 0.9985], ["Ga", 0.8231, 0.1399, 0.9994], ["N", 0.1705, 0.6571, 0.0105], ["N", 0.336, 0.0029, 0.0106], ["N", 0.1712, 0.1714, 0.0129], ["N", 0.3467, 0.5015, 0.0099], ["N", 0.5073, 0.8472, 0.0118], ["N", 0.496, 0.3272, 0.0154], ["N", 0.6712, 0.6773, 0.0103], ["N", 0.8474, 0.9999, 0.0157], ["N", 0.6774, 0.1793, 0.012], ["N", 0.8436, 0.5111, 0.0114], ["N", 0.0092, 0.8367, 0.0115], ["N", 0.9949, 0.3254, 0.0097], ["Ga", 0.1663, 0.6652, 0.0476], ["Ga", 0.3339, 0.9994, 0.0478], ["Ga", 0.1667, 0.1649, 0.0498], ["Ga", 0.3368, 0.5024, 0.0491], ["Ga", 0.5014, 0.8362, 0.0483], ["Ga", 0.4987, 0.3319, 0.0508], ["Ga", 0.6688, 0.6699, 0.0483], ["Ga", 0.835, 0.0, 0.0505], ["Ga", 0.6671, 0.167, 0.0488], ["Ga", 0.8365, 0.5029, 0.0484], ["Ga", 0.0015, 0.8337, 0.0482], ["Ga", 0.9963, 0.3325, 0.0483], ["N", 0.0, 0.5, 0.0609], ["N", 0.1667, 0.8333, 0.0609], ["N", 0.0, 0.0, 0.0609], ["N", 0.1667, 0.3333, 0.0609], ["N", 0.3333, 0.6667, 0.0609], ["N", 0.3333, 0.1667, 0.0609], ["N", 0.5, 0.5, 0.0609], ["N", 0.6667, 0.8333, 0.0609], ["N", 0.5, 0.0, 0.0609], ["N", 0.6667, 0.3333, 0.0609], ["N", 0.8333, 0.6667, 0.0609], ["N", 0.8333, 0.1667, 0.0609], ["Ga", 0.0, 0.5, 0.0977], ["Ga", 0.1667, 0.8333, 0.0977], ["Ga", 0.0, 0.0, 0.0977], ["Ga", 0.1667, 0.3333, 0.0977], ["Ga", 0.3333, 0.6667, 0.0977], ["Ga", 0.3333, 0.1667, 0.0977], ["Ga", 0.5, 0.5, 0.0977], ["Ga", 0.6667, 0.8333, 0.0977], ["Ga", 0.5, 0.0, 0.0977], ["Ga", 0.6667, 0.3333, 0.0977], ["Ga", 0.8333, 0.6667, 0.0977], ["Ga", 0.8333, 0.1667, 0.0977], ["N", 0.1667, 0.6667, 0.1098], ["N", 0.3333, 1.0, 0.1098], ["N", 0.1667, 0.1667, 0.1098], ["N", 0.3333, 0.5, 0.1098], ["N", 0.5, 0.8333, 0.1098], ["N", 0.5, 0.3333, 0.1098], ["N", 0.6667, 0.6667, 0.1098], ["N", 0.8333, 1.0, 0.1098], ["N", 0.6667, 0.1667, 0.1098], ["N", 0.8333, 0.5, 0.1098], ["N", 0.0, 0.8333, 0.1098], ["N", 1.0, 0.3333, 0.1098], ["Ga", 0.1667, 0.6667, 0.1466], ["Ga", 0.3333, 1.0, 0.1466], ["Ga", 0.1667, 0.1667, 0.1466], ["Ga", 0.3333, 0.5, 0.1466], ["Ga", 0.5, 0.8333, 0.1466], ["Ga", 0.5, 0.3333, 0.1466], ["Ga", 0.6667, 0.6667, 0.1466], ["Ga", 0.8333, 1.0, 0.1466], ["Ga", 0.6667, 0.1667, 0.1466], ["Ga", 0.8333, 0.5, 0.1466], ["Ga", 0.0, 0.8333, 0.1466], ["Ga", 1.0, 0.3333, 0.1466], ["N", 0.0, 0.5, 0.1587], ["N", 0.1667, 0.8333, 0.1587], ["N", 0.0, 0.0, 0.1587], ["N", 0.1667, 0.3333, 0.1587], ["N", 0.3333, 0.6667, 0.1587], ["N", 0.3333, 0.1667, 0.1587], ["N", 0.5, 0.5, 0.1587], ["N", 0.6667, 0.8333, 0.1587], ["N", 0.5, 0.0, 0.1587], ["N", 0.6667, 0.3333, 0.1587], ["N", 0.8333, 0.6667, 0.1587], ["N", 0.8333, 0.1667, 0.1587], ["Ga", 0.0, 0.5, 0.1955], ["Ga", 0.1667, 0.8333, 0.1955], ["Ga", 0.0, 0.0, 0.1955], ["Ga", 0.1667, 0.3333, 0.1955], ["Ga", 0.3333, 0.6667, 0.1955], ["Ga", 0.3333, 0.1667, 0.1955], ["Ga", 0.5, 0.5, 0.1955], ["Ga", 0.6667, 0.8333, 0.1955], ["Ga", 0.5, 0.0, 0.1955], ["Ga", 0.6667, 0.3333, 0.1955], ["Ga", 0.8333, 0.6667, 0.1955], ["Ga", 0.8333, 0.1667, 0.1955], ["N", 0.1667, 0.6667, 0.2075], ["N", 0.3333, 1.0, 0.2075], ["N", 0.1667, 0.1667, 0.2075], ["N", 0.3333, 0.5, 0.2075], ["N", 0.5, 0.8333, 0.2075], ["N", 0.5, 0.3333, 0.2075], ["N", 0.6667, 0.6667, 0.2075], ["N", 0.8333, 1.0, 0.2075], ["N", 0.6667, 0.1667, 0.2075], ["N", 0.8333, 0.5, 0.2075], ["N", 0.0, 0.8333, 0.2075], ["N", 1.0, 0.3333, 0.2075], ["H", 0.3333, 1.0, 0.2267], ["H", 0.1667, 0.1667, 0.2267], ["H", 0.3333, 0.5, 0.2267], ["H", 0.5, 0.8333, 0.2267], ["H", 0.6667, 0.6667, 0.2267], ["H", 0.6667, 0.1667, 0.2267], ["H", 0.8333, 0.5, 0.2267], ["H", 0.0, 0.8333, 0.2267], ["H", 1.0, 0.3333, 0.2267], ["O", 0.2198, 0.0599, 0.8095], ["O", 0.791, 0.4624, 0.6272], ["O", 0.7072, 0.8704, 0.7336], ["O", 0.1267, 0.7016, 0.6149], ["Mg", 0.6718, 0.1174, 0.8479], ["O", 0.2864, 0.3732, 0.662], ["Sr", 0.0224, 0.8399, 0.5967], ["N", 0.5294, 0.078, 0.961], ["O", 0.9548, 0.5588, 0.8919], ["Sr", 0.3653, 0.2146, 0.6993], ["Mg", 0.019, 0.4699, 0.919], ["Sr", 0.7016, 0.7586, 0.8466], ["N", 0.8427, 0.3258, 0.8475], ["N", 0.298, 0.6273, 0.5659], ["Mg", 0.2805, 0.2606, 0.8128], ["Sr", 0.1904, 0.551, 0.6446], ["Mg", 0.7737, 0.5413, 0.8973], ["Sr", 0.286, 0.0709, 0.7613], ["Mg", 0.5909, 0.0711, 0.793], ["O", 0.1748, 0.7336, 0.6733], ["O", 0.847, 0.7058, 0.9629], ["O", 0.6291, 0.4384, 0.9752], ["Mg", 0.1377, 0.8279, 0.6447], ["Sr", 0.6615, 0.4373, 0.5876], ["N", 0.6901, 0.3813, 0.924], ["Mg", 0.9613, 0.5224, 0.6079], ["O", 0.4717, 0.3089, 0.8292], ["Mg", 0.5234, 0.2875, 0.8991], ["O", 0.3814, 0.6914, 0.9652], ["O", 0.9004, 0.0024, 0.6082], ["Sr", 0.9495, 0.6249, 0.8422], ["N", 0.9758, 0.477, 0.9589], ["Mg", 0.1847, 0.2817, 0.7568], ["Sr", 0.6976, 0.9143, 0.637], ["O", 0.9443, 0.7903, 0.6435], ["O", 0.5097, 0.012, 0.826], ["O", 0.929, 0.2755, 0.9055], ["Sr", 0.7614, 0.8617, 0.776], ["O", 0.9637, 0.9558, 0.5618], ["O", 0.0401, 0.9288, 0.9182], ["O", 0.7545, 0.6785, 0.5966], ["Mg", 0.5319, 0.8912, 0.9529], ["Sr", 0.4142, 0.438, 0.8611], ["O", 0.2804, 0.645, 0.7157], ["O", 0.5404, 0.8818, 0.6895], ["Mg", 0.5362, 0.2806, 0.9521], ["N", 0.6878, 0.2766, 0.782], ["N", 0.6292, 0.8532, 0.5667], ["O", 0.545, 0.881, 0.7831], ["O", 0.6266, 0.0794, 0.6236], ["Mg", 0.4728, 0.6967, 0.5847], ["Sr", 0.0733, 0.2323, 0.694], ["Mg", 0.7387, 0.9167, 0.698], ["Sr", 0.0703, 0.8778, 0.7186], ["O", 0.7365, 0.9872, 0.8599], ["Sr", 0.417, 0.5824, 0.9267], ["N", 0.3651, 0.3241, 0.7767], ["Mg", 0.0787, 0.5716, 0.6993], ["Sr", 0.472, 0.1577, 0.6376], ["N", 0.9647, 0.5269, 0.5678], ["Sr", 0.1532, 0.5798, 0.7552], ["O", 0.2156, 0.79, 0.8578], ["O", 0.3689, 0.3275, 0.9049], ["Sr", 0.1844, 0.5582, 0.8684], ["Mg", 0.9864, 0.3578, 0.5745], ["Mg", 0.6444, 0.3509, 0.8486], ["Mg", 0.4409, 0.4633, 0.6345], ["Mg", 0.2371, 0.4618, 0.5904], ["O", 0.0219, 0.0201, 0.966], ["O", 0.6105, 0.2407, 0.6787], ["Mg", 0.5062, 0.4642, 0.752], ["Sr", 0.4426, 0.584, 0.6874], ["N", 0.502, 0.2166, 0.5558], ["N", 0.1817, 0.8225, 0.9623], ["Sr", 0.1698, 0.1723, 0.9315], ["O", 0.8365, 0.1772, 0.5634], ["Mg", 0.8073, 0.517, 0.953], ["O", 0.8341, 0.7773, 0.6997], ["O", 0.0135, 0.4067, 0.6786], ["N", 0.1456, 0.2915, 0.5684], ["O", 0.611, 0.5929, 0.6538], ["N", 0.6832, 0.5395, 0.8653], ["Mg", 0.0505, 0.9025, 0.8014], ["Mg", 0.793, 0.3127, 0.8862], ["Mg", 0.1942, 0.6539, 0.9519], ["N", 0.9583, 0.5627, 0.7309], ["O", 0.583, 0.8273, 0.9222], ["Sr", 0.5137, 0.8831, 0.8835], ["Mg", 0.0317, 0.8576, 0.9532], ["Sr", 0.8835, 0.6205, 0.773], ["Sr", 0.4863, 0.8438, 0.7396], ["N", 0.5444, 0.4889, 0.7151], ["Sr", 0.8239, 0.2695, 0.6495], ["N", 0.5691, 0.1717, 0.8756], ["O", 0.1812, 0.3161, 0.8387], ["Mg", 0.7704, 0.6349, 0.6318], ["O", 0.3383, 0.191, 0.9645], ["Sr", 0.7307, 0.5134, 0.6847], ["Sr", 0.7775, 0.2086, 0.9434], ["O", 0.1967, 0.8726, 0.5632], ["Sr", 0.9677, 0.1832, 0.8646], ["O", 0.1372, 0.0336, 0.6787], ["N", 0.2257, 0.6149, 0.9142], ["Sr", 0.6051, 0.0567, 0.5799], ["Sr", 0.2907, 0.1563, 0.5832], ["Sr", 0.3467, 0.0542, 0.8463], ["N", 0.7296, 0.9923, 0.9714], ["Mg", 0.7047, 0.6871, 0.7276], ["O", 0.6771, 0.6299, 0.7639], ["Mg", 0.1757, 0.6992, 0.5781], ["O", 0.4364, 0.6721, 0.8547], ["O", 0.0751, 0.6039, 0.8015], ["O", 0.0428, 0.3962, 0.6108], ["Mg", 0.539, 0.324, 0.7943], ["Sr", 0.3604, 0.7674, 0.8189], ["O", 0.0319, 0.8746, 0.7657], ["N", 0.8667, 0.0438, 0.6705], ["Sr", 0.1434, 0.7944, 0.9011], ["O", 0.2289, 0.0115, 0.6225], ["Mg", 0.9376, 0.8974, 0.6713], ["Mg", 0.551, 0.066, 0.6949], ["Sr", 0.8126, 0.3118, 0.7397], ["Mg", 0.3316, 0.0117, 0.9591], ["N", 0.385, 0.9947, 0.7196], ["Mg", 0.9654, 0.1154, 0.5781], ["O", 0.3859, 0.5785, 0.6145], ["O", 0.0382, 0.3309, 0.7603], ["Sr", 0.1107, 0.1345, 0.6387], ["O", 0.1809, 0.1607, 0.7307], ["O", 0.4479, 0.3254, 0.6124], ["Mg", 0.7872, 0.8504, 0.5823], ["Sr", 0.8064, 0.8836, 0.938], ["Mg", 0.3308, 0.8174, 0.6957], ["Sr", 0.9495, 0.352, 0.8044], ["O", 0.8794, 0.7786, 0.8174]]}, "structure_after_r2scan": {"lattice_angstrom": [[9.567, 5.524, 0.0], [-9.567, 5.524, 0.0], [0.0, 0.0, 53.143]], "sites_fractional": [["Ga", 0.9897, 0.5065, 0.5323], ["Ga", 0.1671, 0.8349, 0.5292], ["Ga", 0.9946, 0.991, 0.5285], ["Ga", 0.1669, 0.3241, 0.533], ["Ga", 0.3205, 0.6591, 0.5318], ["Ga", 0.3501, 0.1671, 0.5263], ["Ga", 0.4952, 0.5043, 0.5206], ["Ga", 0.6549, 0.8424, 0.5325], ["Ga", 0.4935, 0.0106, 0.526], ["Ga", 0.6456, 0.3119, 0.528], ["Ga", 0.8295, 0.6628, 0.5229], ["Ga", 0.8374, 0.1677, 0.5278], ["N", 0.158, 0.6647, 0.5169], ["N", 0.3253, 0.9951, 0.5134], ["N", 0.1701, 0.1593, 0.5176], ["N", 0.3251, 0.4956, 0.5162], ["N", 0.4879, 0.8339, 0.5173], ["N", 0.4998, 0.3414, 0.5134], ["N", 0.6649, 0.674, 0.5173], ["N", 0.8297, 0.9969, 0.5164], ["N", 0.6708, 0.164, 0.5145], ["N", 0.8168, 0.4886, 0.5167], ["N", 0.9972, 0.8274, 0.5155], ["N", 0.0038, 0.339, 0.5179], ["Ga", 0.1655, 0.6663, 0.4805], ["Ga", 0.332, 0.9984, 0.4779], ["Ga", 0.1671, 0.1666, 0.4804], ["Ga", 0.3281, 0.499, 0.4792], ["Ga", 0.4976, 0.8327, 0.4805], ["Ga", 0.5002, 0.333, 0.4774], ["Ga", 0.6675, 0.6701, 0.4785], ["Ga", 0.8324, 0.9998, 0.4799], ["Ga", 0.668, 0.1658, 0.4784], ["Ga", 0.8324, 0.4966, 0.4794], ["Ga", 0.0023, 0.8348, 0.4788], ["Ga", 0.0015, 0.3353, 0.481], ["N", 0.0, 0.5, 0.4671], ["N", 0.1667, 0.8333, 0.4671], ["N", 0.0, 0.0, 0.4671], ["N", 0.1667, 0.3333, 0.4671], ["N", 0.3333, 0.6667, 0.4671], ["N", 0.3333, 0.1667, 0.4671], ["N", 0.5, 0.5, 0.4671], ["N", 0.6667, 0.8333, 0.4671], ["N", 0.5, 0.0, 0.4671], ["N", 0.6667, 0.3333, 0.4671], ["N", 0.8333, 0.6667, 0.4671], ["N", 0.8333, 0.1667, 0.4671], ["Ga", 0.0, 0.5, 0.4302], ["Ga", 0.1667, 0.8333, 0.4302], ["Ga", 0.0, 0.0, 0.4302], ["Ga", 0.1667, 0.3333, 0.4302], ["Ga", 0.3333, 0.6667, 0.4302], ["Ga", 0.3333, 0.1667, 0.4302], ["Ga", 0.5, 0.5, 0.4302], ["Ga", 0.6667, 0.8333, 0.4302], ["Ga", 0.5, 0.0, 0.4302], ["Ga", 0.6667, 0.3333, 0.4302], ["Ga", 0.8333, 0.6667, 0.4302], ["Ga", 0.8333, 0.1667, 0.4302], ["N", 0.1667, 0.6667, 0.4182], ["N", 0.3333, 1.0, 0.4182], ["N", 0.1667, 0.1667, 0.4182], ["N", 0.3333, 0.5, 0.4182], ["N", 0.5, 0.8333, 0.4182], ["N", 0.5, 0.3333, 0.4182], ["N", 0.6667, 0.6667, 0.4182], ["N", 0.8333, 1.0, 0.4182], ["N", 0.6667, 0.1667, 0.4182], ["N", 0.8333, 0.5, 0.4182], ["N", 0.0, 0.8333, 0.4182], ["N", 1.0, 0.3333, 0.4182], ["Ga", 0.1667, 0.6667, 0.3814], ["Ga", 0.3333, 1.0, 0.3814], ["Ga", 0.1667, 0.1667, 0.3814], ["Ga", 0.3333, 0.5, 0.3814], ["Ga", 0.5, 0.8333, 0.3814], ["Ga", 0.5, 0.3333, 0.3814], ["Ga", 0.6667, 0.6667, 0.3814], ["Ga", 0.8333, 1.0, 0.3814], ["Ga", 0.6667, 0.1667, 0.3814], ["Ga", 0.8333, 0.5, 0.3814], ["Ga", 0.0, 0.8333, 0.3814], ["Ga", 1.0, 0.3333, 0.3814], ["N", 0.0, 0.5, 0.3693], ["N", 0.1667, 0.8333, 0.3693], ["N", 0.0, 0.0, 0.3693], ["N", 0.1667, 0.3333, 0.3693], ["N", 0.3333, 0.6667, 0.3693], ["N", 0.3333, 0.1667, 0.3693], ["N", 0.5, 0.5, 0.3693], ["N", 0.6667, 0.8333, 0.3693], ["N", 0.5, 0.0, 0.3693], ["N", 0.6667, 0.3333, 0.3693], ["N", 0.8333, 0.6667, 0.3693], ["N", 0.8333, 0.1667, 0.3693], ["Ga", 0.0, 0.5, 0.3325], ["Ga", 0.1667, 0.8333, 0.3325], ["Ga", 0.0, 0.0, 0.3325], ["Ga", 0.1667, 0.3333, 0.3325], ["Ga", 0.3333, 0.6667, 0.3325], ["Ga", 0.3333, 0.1667, 0.3325], ["Ga", 0.5, 0.5, 0.3325], ["Ga", 0.6667, 0.8333, 0.3325], ["Ga", 0.5, 0.0, 0.3325], ["Ga", 0.6667, 0.3333, 0.3325], ["Ga", 0.8333, 0.6667, 0.3325], ["Ga", 0.8333, 0.1667, 0.3325], ["N", 0.1667, 0.6667, 0.3204], ["N", 0.3333, 1.0, 0.3204], ["N", 0.1667, 0.1667, 0.3204], ["N", 0.3333, 0.5, 0.3204], ["N", 0.5, 0.8333, 0.3204], ["N", 0.5, 0.3333, 0.3204], ["N", 0.6667, 0.6667, 0.3204], ["N", 0.8333, 1.0, 0.3204], ["N", 0.6667, 0.1667, 0.3204], ["N", 0.8333, 0.5, 0.3204], ["N", 0.0, 0.8333, 0.3204], ["N", 1.0, 0.3333, 0.3204], ["H", 0.3333, 1.0, 0.3012], ["H", 0.1667, 0.1667, 0.3012], ["H", 0.3333, 0.5, 0.3012], ["H", 0.5, 0.8333, 0.3012], ["H", 0.6667, 0.6667, 0.3012], ["H", 0.6667, 0.1667, 0.3012], ["H", 0.8333, 0.5, 0.3012], ["H", 0.0, 0.8333, 0.3012], ["H", 1.0, 0.3333, 0.3012], ["Ga", 0.9959, 0.492, 0.9947], ["Ga", 0.1699, 0.825, 0.998], ["Ga", 0.005, 0.0039, 1.0], ["Ga", 0.1684, 0.336, 0.0062], ["Ga", 0.348, 0.6746, 0.9997], ["Ga", 0.3327, 0.1713, 0.0004], ["Ga", 0.5203, 0.4956, 0.0012], ["Ga", 0.6788, 0.8567, 0.9992], ["Ga", 0.5108, 0.0206, 0.9968], ["Ga", 0.6684, 0.3458, 0.0032], ["Ga", 0.8384, 0.6772, 0.9983], ["Ga", 0.8213, 0.1393, 0.9987], ["N", 0.1694, 0.6568, 0.0106], ["N", 0.3341, 0.0024, 0.0108], ["N", 0.1697, 0.1703, 0.0129], ["N", 0.3452, 0.5008, 0.0101], ["N", 0.506, 0.8467, 0.0117], ["N", 0.4947, 0.3265, 0.0154], ["N", 0.6702, 0.6766, 0.0104], ["N", 0.8458, 0.9998, 0.0155], ["N", 0.6758, 0.1782, 0.0118], ["N", 0.8421, 0.5105, 0.0115], ["N", 0.0076, 0.8362, 0.0114], ["N", 0.9939, 0.3247, 0.0098], ["Ga", 0.1661, 0.6651, 0.0475], ["Ga", 0.3336, 0.9995, 0.0478], ["Ga", 0.1666, 0.1648, 0.0496], ["Ga", 0.3367, 0.5023, 0.049], ["Ga", 0.5013, 0.8363, 0.0482], ["Ga", 0.4986, 0.3317, 0.0508], ["Ga", 0.6687, 0.67, 0.0482], ["Ga", 0.8349, 0.0001, 0.0503], ["Ga", 0.667, 0.167, 0.0486], ["Ga", 0.8364, 0.503, 0.0483], ["Ga", 0.0013, 0.8336, 0.0481], ["Ga", 0.9959, 0.3322, 0.0482], ["N", 0.0, 0.5, 0.0609], ["N", 0.1667, 0.8333, 0.0609], ["N", 0.0, 0.0, 0.0609], ["N", 0.1667, 0.3333, 0.0609], ["N", 0.3333, 0.6667, 0.0609], ["N", 0.3333, 0.1667, 0.0609], ["N", 0.5, 0.5, 0.0609], ["N", 0.6667, 0.8333, 0.0609], ["N", 0.5, 0.0, 0.0609], ["N", 0.6667, 0.3333, 0.0609], ["N", 0.8333, 0.6667, 0.0609], ["N", 0.8333, 0.1667, 0.0609], ["Ga", 0.0, 0.5, 0.0977], ["Ga", 0.1667, 0.8333, 0.0977], ["Ga", 0.0, 0.0, 0.0977], ["Ga", 0.1667, 0.3333, 0.0977], ["Ga", 0.3333, 0.6667, 0.0977], ["Ga", 0.3333, 0.1667, 0.0977], ["Ga", 0.5, 0.5, 0.0977], ["Ga", 0.6667, 0.8333, 0.0977], ["Ga", 0.5, 0.0, 0.0977], ["Ga", 0.6667, 0.3333, 0.0977], ["Ga", 0.8333, 0.6667, 0.0977], ["Ga", 0.8333, 0.1667, 0.0977], ["N", 0.1667, 0.6667, 0.1098], ["N", 0.3333, 1.0, 0.1098], ["N", 0.1667, 0.1667, 0.1098], ["N", 0.3333, 0.5, 0.1098], ["N", 0.5, 0.8333, 0.1098], ["N", 0.5, 0.3333, 0.1098], ["N", 0.6667, 0.6667, 0.1098], ["N", 0.8333, 1.0, 0.1098], ["N", 0.6667, 0.1667, 0.1098], ["N", 0.8333, 0.5, 0.1098], ["N", 0.0, 0.8333, 0.1098], ["N", 1.0, 0.3333, 0.1098], ["Ga", 0.1667, 0.6667, 0.1466], ["Ga", 0.3333, 1.0, 0.1466], ["Ga", 0.1667, 0.1667, 0.1466], ["Ga", 0.3333, 0.5, 0.1466], ["Ga", 0.5, 0.8333, 0.1466], ["Ga", 0.5, 0.3333, 0.1466], ["Ga", 0.6667, 0.6667, 0.1466], ["Ga", 0.8333, 1.0, 0.1466], ["Ga", 0.6667, 0.1667, 0.1466], ["Ga", 0.8333, 0.5, 0.1466], ["Ga", 0.0, 0.8333, 0.1466], ["Ga", 1.0, 0.3333, 0.1466], ["N", 0.0, 0.5, 0.1587], ["N", 0.1667, 0.8333, 0.1587], ["N", 0.0, 0.0, 0.1587], ["N", 0.1667, 0.3333, 0.1587], ["N", 0.3333, 0.6667, 0.1587], ["N", 0.3333, 0.1667, 0.1587], ["N", 0.5, 0.5, 0.1587], ["N", 0.6667, 0.8333, 0.1587], ["N", 0.5, 0.0, 0.1587], ["N", 0.6667, 0.3333, 0.1587], ["N", 0.8333, 0.6667, 0.1587], ["N", 0.8333, 0.1667, 0.1587], ["Ga", 0.0, 0.5, 0.1955], ["Ga", 0.1667, 0.8333, 0.1955], ["Ga", 0.0, 0.0, 0.1955], ["Ga", 0.1667, 0.3333, 0.1955], ["Ga", 0.3333, 0.6667, 0.1955], ["Ga", 0.3333, 0.1667, 0.1955], ["Ga", 0.5, 0.5, 0.1955], ["Ga", 0.6667, 0.8333, 0.1955], ["Ga", 0.5, 0.0, 0.1955], ["Ga", 0.6667, 0.3333, 0.1955], ["Ga", 0.8333, 0.6667, 0.1955], ["Ga", 0.8333, 0.1667, 0.1955], ["N", 0.1667, 0.6667, 0.2075], ["N", 0.3333, 1.0, 0.2075], ["N", 0.1667, 0.1667, 0.2075], ["N", 0.3333, 0.5, 0.2075], ["N", 0.5, 0.8333, 0.2075], ["N", 0.5, 0.3333, 0.2075], ["N", 0.6667, 0.6667, 0.2075], ["N", 0.8333, 1.0, 0.2075], ["N", 0.6667, 0.1667, 0.2075], ["N", 0.8333, 0.5, 0.2075], ["N", 0.0, 0.8333, 0.2075], ["N", 1.0, 0.3333, 0.2075], ["H", 0.3333, 1.0, 0.2267], ["H", 0.1667, 0.1667, 0.2267], ["H", 0.3333, 0.5, 0.2267], ["H", 0.5, 0.8333, 0.2267], ["H", 0.6667, 0.6667, 0.2267], ["H", 0.6667, 0.1667, 0.2267], ["H", 0.8333, 0.5, 0.2267], ["H", 0.0, 0.8333, 0.2267], ["H", 1.0, 0.3333, 0.2267], ["O", 0.2177, 0.0535, 0.8096], ["O", 0.7841, 0.4477, 0.6254], ["O", 0.7005, 0.8732, 0.7344], ["O", 0.1186, 0.6906, 0.6147], ["Mg", 0.6679, 0.1131, 0.849], ["O", 0.2819, 0.3635, 0.6611], ["Sr", 0.0143, 0.8272, 0.5972], ["N", 0.5239, 0.0755, 0.9613], ["O", 0.9453, 0.5444, 0.8926], ["Sr", 0.3626, 0.2136, 0.6996], ["Mg", 0.0185, 0.4638, 0.9197], ["Sr", 0.6951, 0.7539, 0.8462], ["N", 0.8398, 0.3199, 0.8475], ["N", 0.2912, 0.6155, 0.5657], ["Mg", 0.2757, 0.2541, 0.8133], ["Sr", 0.1856, 0.5426, 0.6444], ["Mg", 0.7679, 0.5383, 0.8977], ["Sr", 0.287, 0.0681, 0.7611], ["Mg", 0.5829, 0.0633, 0.7945], ["O", 0.1688, 0.7241, 0.673], ["O", 0.8442, 0.7033, 0.9628], ["O", 0.6281, 0.4372, 0.9754], ["Mg", 0.1295, 0.8169, 0.6449], ["Sr", 0.6584, 0.4292, 0.587], ["N", 0.6855, 0.3791, 0.9245], ["Mg", 0.957, 0.5088, 0.6074], ["O", 0.4683, 0.3021, 0.8298], ["Mg", 0.5202, 0.2832, 0.8999], ["O", 0.3795, 0.6894, 0.9653], ["O", 0.8906, 0.9949, 0.6082], ["Sr", 0.9457, 0.6263, 0.8414], ["N", 0.974, 0.4738, 0.9591], ["Mg", 0.1804, 0.2758, 0.7572], ["Sr", 0.6867, 0.903, 0.638], ["O", 0.9353, 0.7794, 0.644], ["O", 0.5041, 0.0031, 0.8276], ["O", 0.929, 0.271, 0.9056], ["Sr", 0.753, 0.8586, 0.7772], ["O", 0.9604, 0.9477, 0.5619], ["O", 0.0375, 0.9248, 0.9182], ["O", 0.7505, 0.6679, 0.5965], ["Mg", 0.5277, 0.888, 0.9531], ["Sr", 0.4117, 0.4332, 0.8615], ["O", 0.2723, 0.637, 0.7158], ["O", 0.5324, 0.8732, 0.6892], ["Mg", 0.5324, 0.2806, 0.9524], ["N", 0.6802, 0.2664, 0.7826], ["N", 0.6257, 0.8477, 0.5669], ["O", 0.5356, 0.8748, 0.7839], ["O", 0.6144, 0.0675, 0.6254], ["Mg", 0.4674, 0.6909, 0.5846], ["Sr", 0.0679, 0.2247, 0.6939], ["Mg", 0.7322, 0.9149, 0.6985], ["Sr", 0.0703, 0.8826, 0.7181], ["O", 0.7307, 0.9808, 0.8604], ["Sr", 0.4146, 0.5797, 0.9264], ["N", 0.3612, 0.3203, 0.7772], ["Mg", 0.0715, 0.5617, 0.6991], ["Sr", 0.462, 0.1503, 0.6384], ["N", 0.9593, 0.5196, 0.5672], ["Sr", 0.1443, 0.5716, 0.7552], ["O", 0.2058, 0.7803, 0.8577], ["O", 0.3682, 0.3272, 0.9057], ["Sr", 0.1749, 0.5463, 0.868], ["Mg", 0.9937, 0.3565, 0.573], ["Mg", 0.6414, 0.3476, 0.8491], ["Mg", 0.4368, 0.4529, 0.6342], ["Mg", 0.2375, 0.4506, 0.5909], ["O", 0.0186, 0.0185, 0.9658], ["O", 0.6023, 0.2329, 0.679], ["Mg", 0.4997, 0.4636, 0.7528], ["Sr", 0.435, 0.5777, 0.6872], ["N", 0.4992, 0.1774, 0.5528], ["N", 0.1786, 0.8205, 0.9623], ["Sr", 0.1639, 0.1716, 0.9308], ["O", 0.841, 0.1749, 0.5628], ["Mg", 0.8052, 0.514, 0.953], ["O", 0.8248, 0.7761, 0.7002], ["O", 0.0128, 0.4001, 0.6776], ["N", 0.1478, 0.2827, 0.5678], ["O", 0.6053, 0.5756, 0.6541], ["N", 0.6833, 0.5383, 0.8652], ["Mg", 0.0486, 0.897, 0.8007], ["Mg", 0.7991, 0.3192, 0.8858], ["Mg", 0.1934, 0.6532, 0.9518], ["N", 0.9472, 0.5442, 0.7303], ["O", 0.579, 0.826, 0.9222], ["Sr", 0.5048, 0.8743, 0.8829], ["Mg", 0.028, 0.856, 0.9531], ["Sr", 0.8783, 0.6174, 0.7712], ["Sr", 0.4762, 0.8372, 0.7403], ["N", 0.5352, 0.4879, 0.7157], ["Sr", 0.812, 0.2571, 0.6513], ["N", 0.5688, 0.172, 0.8763], ["O", 0.1802, 0.3079, 0.84], ["Mg", 0.7642, 0.6199, 0.6321], ["O", 0.3344, 0.191, 0.9646], ["Sr", 0.7248, 0.5094, 0.6875], ["Sr", 0.7674, 0.2009, 0.9418], ["O", 0.1929, 0.8656, 0.5632], ["Sr", 0.9627, 0.177, 0.8643], ["O", 0.1283, 0.0301, 0.6785], ["N", 0.2223, 0.6119, 0.9142], ["Sr", 0.6173, 0.0561, 0.5819], ["Sr", 0.285, 0.1326, 0.5827], ["Sr", 0.3416, 0.0493, 0.8468], ["N", 0.7273, 0.9907, 0.971], ["Mg", 0.6939, 0.6886, 0.7281], ["O", 0.672, 0.63, 0.7641], ["Mg", 0.1709, 0.6906, 0.578], ["O", 0.4281, 0.6644, 0.8549], ["O", 0.0643, 0.6008, 0.8012], ["O", 0.0457, 0.3895, 0.6096], ["Mg", 0.534, 0.3178, 0.7949], ["Sr", 0.3516, 0.7597, 0.8189], ["O", 0.0338, 0.8697, 0.765], ["N", 0.8574, 0.0397, 0.6704], ["Sr", 0.1331, 0.7822, 0.9008], ["O", 0.2192, 0.0012, 0.6226], ["Mg", 0.9281, 0.8912, 0.6713], ["Mg", 0.5424, 0.0577, 0.6954], ["Sr", 0.8076, 0.2957, 0.7401], ["Mg", 0.3263, 0.0108, 0.9582], ["N", 0.374, 0.986, 0.7192], ["Mg", 0.9645, 0.1093, 0.5783], ["O", 0.3864, 0.5734, 0.6146], ["O", 0.0324, 0.3226, 0.761], ["Sr", 0.1029, 0.1291, 0.6387], ["O", 0.177, 0.1558, 0.7307], ["O", 0.4419, 0.3146, 0.6107], ["Mg", 0.782, 0.8418, 0.5828], ["Sr", 0.8041, 0.8824, 0.937], ["Mg", 0.3228, 0.8088, 0.6959], ["Sr", 0.9352, 0.3479, 0.8039], ["O", 0.8747, 0.7801, 0.8167]]}, "definitions": "The barrier for holes is the channel's valence edge less the insulator's, and that for electrons is the insulator's conduction edge less the channel's. By our own rule, the glass's valence edge passes over one filled level for every 20 anions, which in oxides usually puts it 0.2 to 0.7 eV under the highest, and with nitrogen can put it further. Its conduction edge passes over up to as many empty levels that are spread over fewer than ten atoms.", "notes_on_the_results": {"known_limit": "Against 12 measured cases on GaN and SiC, ten of this method's conduction edges were within about 0.8 eV, as often high as low. MgO's was about 3 eV too low, and that of an oxide of Al and Ti 1.5 eV too high. So a change in the barrier for electrons between insulators was no better than predicting none. "}, "run_times": ["r²SCAN and HSE06 on the channel's crystal (4 atoms): 11 s on 16 vCPUs (Intel Xeon).", "melt, quench and vibrations of the glass with PET-MAD, 6 runs (116 atoms): 2,055 to 2,595 s each on 4 vCPUs (AMD EPYC).", "r²SCAN relaxation of the glass in the DFT code, 6 runs (116 atoms): 196 to 505 s each on 16 vCPUs (AMD EPYC, Intel Xeon).", "levels of the glass in the DFT code, once with HSE06 and twice with dielectric-dependent PBE0, 5 runs (116 atoms): 352 to 1,604 s each on 16 vCPUs (AMD EPYC, Intel Xeon).", "melt and quench of the insulator on the channel with PET-MAD, 10 runs (303 atoms): 872 to 2,038 s each on 16 vCPUs (AMD EPYC, Intel Xeon).", "r²SCAN relaxation of the stack in the DFT code, 10 runs (393 atoms): 488 to 1,512 s each on 16 vCPUs (AMD EPYC, Intel Xeon)."]}